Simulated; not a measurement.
{"material": "amorphous SiO₂/largely crystalline HfO₂ with an oxide layer of 50% Pm and 50% Sm, at 10.9×10¹⁴ cations/cm²", "family": "thinner and thicker dipole layers between amorphous silica and largely crystalline hafnia", "design": {"dopant": "Pm", "codopant": "Sm", "share": 50, "cations": 12}, "added_cations_1e14_per_cm2": {"Pm": 5.44, "Sm": 5.44}, "method": "Learned potentials made this structure. NEP89 quenched the two films, and PET-MAD relaxed them, and then, with every mass set to 25 u, melted the middle of the stack at 5000 K, held it at 3200 K for 4.5 ps, cooled it to 1400 K in 9 ps and then to 100 K, and relaxed it. r²SCAN in our DFT code at 500 eV (PAW, Γ point, dipole correction) then relaxed it for up to 12 steps, towards 0.12 eV/Å. Atoms tagged 0 stayed where the potentials put them, and those tagged 2 moved as one body. The undoped stacks' and crystalline oxides' values were calculated beforehand in our DFT code, with the same PAW files. A threshold shift is the vacuum step of a blank, which is the same stack with a layer of HfO₂, less this stack's. The learned potential is poor for open 4f shells, so it melted La in place of Pm, and only the DFT relaxation tells the two apart. There Pm is trivalent, with its 4f electrons held in the core, so their levels are left out of the gap. The learned potential is poor for open 4f shells, so it melted Y in place of Sm, and only the DFT relaxation tells the two apart. There Sm is trivalent, with its 4f electrons held in the core, so their levels are left out of the gap. The blank's layer has as many cations as this one. What HSE06 adds to the blank is taken from a blank with eight. No cell was tested for whether bonds still join the silica to the hafnia.", "check_against_measurements": "At this dose the method failed its check. With La, Al and Y, mean shifts from the blank were 0.37 V off, where predicting no shift gives 0.29, though the three came out in the measured order. From the stack with no layer, which wasn't the check's zero, they were 0.20 V off. The measured values were interpolated or scaled from other doses, and the other elements and quantities are unchecked at this one. No measured shift was compared for Pm. No measured shift was compared for Sm.", "limits": "There is no silicon channel, gate metal or fixed charge, and the layer was put at the interface by hand. The potentials have no explicit long-range electrostatics. PET-MAD's energies favour large dipoles more than r²SCAN's do, so it probably exaggerates differences between layers. The slab's free faces can set its gap. The melt's height is fixed by an assumed volume for each oxide, which the added thickness mostly repeats.", "note": "This is one small glass. Its step scatters from glass to glass by 0.6 to 1.2 V, depending on the layer, so only the mean of many is a prediction. A state's shares are as our DFT code divides it among the atoms, and another division would give other shares.", "caution": "Some of these results are doubtful; see the notes after them.", "zero_of_the_shifts": "The blank only adds HfO₂ to HfO₂, which should shift nothing, yet its vacuum step lies 0.41 ± 0.05 V from that of the stack with no layer, for an unknown cause. So the zero of these shifts is unsure by about that much, and those from the blank were mostly more negative than the measured ones.", "threshold_shift_of_all_cells_V": {"mean": -0.766, "standard_error": 0.071, "cells": 128, "mean_from_the_stack_with_no_layer": -0.356}, "r2SCAN": {"vacuum_step_hafnia_less_silica_eV": -1.094, "slab_gap_eV": 4.047, "highest_filled_state_shares": {"Si": 0.01, "O": 0.95, "Hf": 0.01, "Sm": 0.02, "Pm": 0.01}, "lowest_empty_state_shares": {"Si": 0.04, "O": 0.54, "Hf": 0.04, "Sm": 0.18, "Pm": 0.21}, "threshold_shift_V": -0.255, "largest_force_left_eV_per_angstrom": 0.113, "dopants": {"Pm": {"effective_coordination_number": 5.52, "oxygen_bond_angstrom": 2.409, "share_of_its_oxygens_on_Si": 0.42, "share_of_its_oxygens_on_Hf": 0.65}, "Sm": {"effective_coordination_number": 5.56, "oxygen_bond_angstrom": 2.343, "share_of_its_oxygens_on_Si": 0.59, "share_of_its_oxygens_on_Hf": 0.41}}, "Si_O_Si_bridges": 38, "oxygens_on_one_Si": 20, "O_O_bonds": 0}, "structure_from_the_learned_potentials": {"cell_angstrom": [10.5, 10.5, 31.0], "elements": "Si O Si Si Si O O O O Si O O Si O O O O O Si O O Si O O Si Si O Si O Si O O O O Si O O Si O Si O O O Si Si O Si Si Si O Si O O O Si O O O O O O O O Si O O O O O Si O O O Hf Hf Hf Hf Hf Hf O Hf O Hf O O O O O Hf Hf O O O O Hf O O O Hf O O O O O Hf O O O O Hf Hf Hf Hf O O O O O O O O Hf O Hf O O O Hf O O O O Hf O O O O Hf O Hf O O Hf O Sm O O O Pm O O O O O O Pm Pm Pm Pm O Sm Sm O Sm O Sm O Pm O O O O Sm O", "tags": "111101100011101111100011001001100010010001111001001111000110010000110111121221211111212122211222211112121211212212112211112112211122112222221222111111111111111111111111111111", "positions_angstrom": [[8.73, 7.723, 12.505], [10.084, 8.415, 13.197], [8.711, 10.053, 18.532], [2.117, 7.077, 9.724], [8.864, 7.868, 6.598], [10.291, 2.171, 12.238], [1.164, 5.772, 9.942], [5.533, 2.681, 6.935], [7.373, 4.471, 6.295], [2.384, 2.802, 9.151], [5.248, 1.492, 13.279], [9.408, 4.288, 10.491], [4.572, 4.792, 12.009], [10.433, 10.126, 8.826], [4.38, 9.981, 10.758], [8.844, 1.426, 9.974], [8.864, 7.765, 10.877], [3.126, 1.619, 9.994], [7.799, 7.494, 9.634], [9.747, 3.645, 5.646], [7.304, 3.575, 8.739], [9.928, 2.061, 6.026], [4.455, 6.273, 12.656], [9.154, 10.393, 11.975], [4.35, 5.27, 9.055], [6.373, 3.944, 7.446], [2.437, 7.771, 11.129], [0.784, 9.171, 7.814], [3.167, 4.187, 8.936], [10.258, 5.293, 13.606], [8.952, 6.142, 13.033], [6.188, 0.344, 5.916], [8.029, 0.079, 7.762], [1.421, 7.861, 8.499], [0.48, 4.549, 10.736], [2.064, 2.247, 7.687], [4.922, 0.519, 8.269], [6.072, 2.317, 12.145], [10.311, 8.581, 6.677], [8.949, 4.845, 6.428], [3.718, 6.763, 9.134], [0.674, 4.8, 12.337], [9.47, 0.149, 14.543], [8.444, 4.613, 9.243], [4.588, 0.784, 9.887], [1.906, 10.106, 7.131], [2.13, 1.106, 6.554], [9.011, 1.467, 11.588], [5.07, 1.144, 6.769], [5.334, 5.141, 7.786], [2.224, 10.156, 16.277], [7.37, 8.216, 13.202], [5.589, 1.86, 10.65], [7.602, 5.891, 9.677], [7.746, 10.481, 6.156], [3.649, 1.097, 5.97], [9.071, 6.394, 5.923], [5.093, 5.142, 10.468], [5.889, 3.919, 12.583], [9.815, 1.931, 7.655], [0.899, 1.515, 5.556], [1.266, 0.86, 16.719], [9.45, 4.824, 7.985], [9.256, 0.728, 8.594], [8.181, 7.773, 8.083], [7.981, 8.925, 5.716], [3.32, 3.814, 12.021], [7.659, 2.069, 12.26], [8.751, 1.072, 5.439], [10.19, 10.093, 13.197], [6.453, 8.241, 9.935], [1.187, 3.164, 10.197], [5.321, 3.867, 21.192], [7.04, 8.991, 25.132], [6.855, 5.158, 21.001], [8.79, 6.407, 24.033], [5.287, 1.155, 24.03], [3.311, 4.216, 21.395], [5.288, 6.404, 24.034], [9.178, 1.382, 21.893], [6.127, 3.677, 17.381], [7.308, 7.158, 20.056], [10.386, 10.179, 21.339], [8.604, 0.193, 17.037], [1.787, 10.286, 25.502], [8.606, 9.214, 21.383], [0.043, 4.998, 23.554], [4.084, 0.838, 19.525], [0.039, 8.994, 25.133], [1.788, 6.405, 24.038], [0.035, 10.247, 23.549], [2.714, 6.093, 21.36], [1.754, 0.608, 21.588], [3.536, 10.242, 23.546], [0.039, 3.741, 25.135], [7.04, 2.268, 23.743], [1.786, 2.592, 25.558], [2.675, 3.906, 19.47], [0.876, 4.776, 18.838], [8.286, 7.092, 15.932], [0.12, 2.968, 19.733], [8.79, 7.842, 25.56], [3.36, 9.932, 17.453], [5.288, 10.284, 25.503], [7.005, 8.255, 21.762], [0.04, 7.524, 23.743], [5.218, 9.011, 21.349], [9.548, 4.178, 14.506], [8.786, 10.284, 25.507], [3.703, 10.451, 21.294], [8.79, 1.156, 24.032], [3.539, 8.991, 25.131], [4.014, 7.395, 20.646], [1.788, 7.845, 25.561], [5.881, 8.727, 17.158], [9.725, 6.02, 18.441], [7.04, 10.241, 23.547], [3.538, 7.517, 23.745], [8.487, 6.518, 21.977], [6.776, 4.787, 18.966], [3.373, 6.813, 15.249], [4.246, 1.597, 14.973], [0.038, 2.275, 23.74], [5.437, 0.145, 18.036], [5.984, 5.536, 16.41], [7.04, 7.518, 23.744], [8.786, 5.033, 25.504], [9.55, 7.1, 20.275], [2.938, 8.935, 20.21], [1.741, 3.262, 22.039], [5.289, 2.592, 25.557], [3.535, 4.99, 23.551], [10.275, 3.495, 21.62], [5.215, 1.132, 21.989], [7.036, 4.992, 23.549], [3.538, 2.268, 23.743], [5.286, 5.033, 25.507], [3.537, 3.74, 25.134], [8.79, 2.592, 25.56], [1.786, 1.157, 24.029], [5.522, 6.534, 21.923], [5.289, 7.843, 25.558], [7.039, 3.739, 25.132], [1.788, 5.034, 25.514], [3.582, 7.672, 17.2], [3.154, 10.373, 14.946], [2.534, 2.573, 14.394], [0.731, 6.176, 14.573], [2.22, 7.947, 13.678], [7.636, 3.422, 16.154], [1.813, 6.192, 17.578], [5.69, 0.652, 16.09], [4.66, 6.851, 18.898], [0.103, 5.354, 20.719], [0.854, 3.576, 17.177], [1.818, 1.615, 18.929], [7.37, 9.465, 15.296], [2.56, 4.63, 15.726], [9.734, 2.128, 15.949], [7.193, 10.22, 19.192], [6.928, 6.903, 17.919], [4.778, 7.893, 11.056], [4.386, 3.129, 16.341], [7.495, 5.281, 14.866], [8.241, 3.79, 21.308], [10.352, 7.276, 16.78], [6.211, 1.998, 18.467], [6.994, 1.813, 20.785], [9.078, 8.45, 18.394], [0.428, 8.339, 20.786], [1.258, 10.386, 12.997], [9.942, 0.246, 19.386], [1.942, 2.057, 12.346], [1.469, 8.722, 16.087]]}, "structure_after_r2SCAN": {"cell_angstrom": [10.5, 10.5, 31.0], "elements": "Si O Si Si Si O O O O Si O O Si O O O O O Si O O Si O O Si Si O Si O Si O O O O Si O O Si O Si O O O Si Si O Si Si Si O Si O O O Si O O O O O O O O Si O O O O O Si O O O Hf Hf Hf Hf Hf Hf O Hf O Hf O O O O O Hf Hf O O O O Hf O O O Hf O O O O O Hf O O O O Hf Hf Hf Hf O O O O O O O O Hf O Hf O O O Hf O O O O Hf O O O O Hf O Hf O O Hf O Sm O O O Pm O O O O O O Pm Pm Pm Pm O Sm Sm O Sm O Sm O Pm O O O O Sm O", "tags": "111101100011101111100011001001100010010001111001001111000110010000110111121221211111212122211222211112121211212212112211112112211122112222221222111111111111111111111111111111", "positions_angstrom": [[8.56, 7.366, 12.402], [9.817, 8.104, 13.171], [8.594, 9.333, 18.336], [2.139, 7.068, 9.726], [8.864, 7.868, 6.598], [10.226, 1.981, 12.208], [1.177, 5.749, 9.913], [5.533, 2.681, 6.935], [7.373, 4.471, 6.295], [2.384, 2.802, 9.151], [5.189, 1.302, 13.157], [9.391, 4.302, 10.467], [4.443, 4.661, 11.976], [10.433, 10.126, 8.826], [4.343, 10.01, 10.793], [8.787, 1.408, 9.958], [8.827, 7.588, 10.812], [3.104, 1.574, 9.938], [7.738, 7.452, 9.586], [9.747, 3.645, 5.646], [7.304, 3.575, 8.739], [9.928, 2.061, 6.026], [4.223, 6.102, 12.674], [9.003, 10.212, 11.842], [4.35, 5.27, 9.055], [6.373, 3.944, 7.446], [2.436, 7.704, 11.165], [0.784, 9.171, 7.814], [3.167, 4.187, 8.936], [10.142, 4.942, 13.485], [8.836, 5.786, 12.87], [6.188, 0.344, 5.916], [8.029, 0.079, 7.762], [1.421, 7.861, 8.499], [0.482, 4.504, 10.656], [2.064, 2.247, 7.687], [4.922, 0.519, 8.269], [6.011, 2.203, 12.097], [10.311, 8.581, 6.677], [8.949, 4.845, 6.428], [3.718, 6.763, 9.134], [0.68, 4.668, 12.258], [9.196, -0.183, 14.384], [8.427, 4.618, 9.23], [4.568, 0.766, 9.86], [1.906, 10.106, 7.131], [2.13, 1.106, 6.554], [8.929, 1.316, 11.57], [5.07, 1.144, 6.769], [5.334, 5.141, 7.786], [2.08, 9.674, 15.934], [7.104, 7.832, 12.932], [5.58, 1.856, 10.57], [7.498, 5.858, 9.6], [7.746, 10.481, 6.156], [3.649, 1.097, 5.97], [9.071, 6.394, 5.923], [5.06, 5.082, 10.491], [5.8, 3.804, 12.589], [9.815, 1.931, 7.655], [0.899, 1.515, 5.556], [1.09, 0.348, 16.395], [9.45, 4.824, 7.985], [9.256, 0.728, 8.594], [8.181, 7.773, 8.083], [7.981, 8.925, 5.716], [3.265, 3.617, 11.93], [7.603, 1.994, 12.25], [8.751, 1.072, 5.439], [9.984, 9.764, 13.076], [6.416, 8.246, 9.872], [1.12, 3.102, 10.108], [5.278, 2.905, 20.825], [6.946, 7.921, 24.783], [6.816, 4.237, 20.662], [8.696, 5.336, 23.684], [5.194, 0.085, 23.681], [3.25, 3.22, 21.0], [5.194, 5.334, 23.685], [8.981, 0.299, 21.573], [6.097, 2.931, 17.131], [7.193, 6.309, 19.806], [10.317, 9.23, 21.012], [8.472, -0.502, 16.862], [1.693, 9.216, 25.152], [8.644, 8.079, 21.136], [-0.051, 3.928, 23.204], [3.937, 0.125, 19.31], [-0.055, 7.923, 24.783], [1.694, 5.335, 23.688], [-0.058, 9.177, 23.199], [2.632, 5.096, 21.027], [1.688, -0.414, 21.28], [3.443, 9.172, 23.197], [-0.055, 2.671, 24.785], [6.946, 1.198, 23.393], [1.692, 1.521, 25.209], [2.574, 3.019, 19.072], [0.756, 4.028, 18.534], [8.069, 6.605, 15.62], [0.007, 2.173, 19.326], [8.696, 6.772, 25.21], [3.213, 9.612, 17.134], [5.194, 9.213, 25.154], [6.895, 7.329, 21.503], [-0.054, 6.454, 23.393], [5.061, 8.008, 21.129], [9.461, 3.76, 14.311], [8.693, 9.214, 25.158], [3.625, 9.494, 20.919], [8.696, 0.086, 23.683], [3.445, 7.921, 24.782], [3.934, 6.416, 20.341], [1.695, 6.775, 25.212], [5.71, 8.145, 17.03], [9.58, 5.264, 18.182], [6.947, 9.171, 23.198], [3.444, 6.447, 23.396], [8.373, 5.485, 21.648], [6.799, 4.0, 18.654], [3.235, 6.195, 15.198], [4.16, 1.04, 14.812], [-0.056, 1.205, 23.39], [5.32, -0.462, 17.793], [5.836, 4.737, 16.136], [6.946, 6.448, 23.394], [8.692, 3.963, 25.155], [9.436, 6.288, 20.015], [3.054, 8.017, 19.58], [1.669, 2.236, 21.571], [5.195, 1.521, 25.208], [3.441, 3.92, 23.202], [10.202, 2.66, 21.234], [5.141, 0.098, 21.659], [6.942, 3.922, 23.2], [3.444, 1.198, 23.394], [5.193, 3.962, 25.157], [3.443, 2.67, 24.785], [8.696, 1.522, 25.211], [1.692, 0.087, 23.68], [5.44, 5.552, 21.585], [5.195, 6.772, 25.208], [6.945, 2.669, 24.783], [1.695, 3.964, 25.164], [3.376, 7.183, 17.193], [3.041, 9.816, 14.604], [2.534, 2.149, 14.263], [0.58, 5.798, 14.49], [2.153, 7.317, 13.618], [7.543, 2.68, 15.83], [1.712, 5.521, 17.464], [5.635, 0.007, 15.816], [4.578, 5.888, 18.615], [0.013, 4.506, 20.45], [0.713, 3.053, 16.764], [1.733, 0.835, 18.631], [7.315, 8.916, 15.187], [2.589, 4.038, 15.697], [9.626, 1.668, 15.706], [7.122, 9.533, 19.086], [6.808, 6.205, 17.624], [4.894, 7.923, 11.282], [4.252, 2.419, 16.288], [7.268, 4.606, 14.474], [8.172, 2.814, 20.953], [10.218, 6.67, 16.546], [6.189, 1.276, 18.268], [6.884, 0.947, 20.563], [8.868, 7.718, 18.192], [0.454, 7.458, 20.318], [1.036, 10.053, 12.897], [9.924, -0.576, 19.111], [1.898, 1.654, 12.196], [1.38, 8.208, 15.846]]}, "notes_on_the_results": {"known_limit": "Where our DFT code holds a lanthanide's 4f shell in the core, it uses pslibrary's PAW files with an added f projector. That projector was set by agreement with VASP, so a repeat in VASP isn't wholly independent. "}, "run_times": ["melt and quench of 2 cells with the learned potential PET-MAD, 64 runs (174 atoms): 3,325 to 5,804 s each on 4 vCPUs (AMD EPYC, Intel Xeon).", "r²SCAN relaxation in our DFT code, 128 runs (174 atoms): 193 to 1,130 s each on 16 vCPUs (AMD EPYC, Intel Xeon).", "HSE06 single point in our DFT code, 4 runs (174 atoms): 570 to 1,102 s each on 16 vCPUs (AMD EPYC, Intel Xeon)."]}